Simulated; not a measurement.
{"what": "the O 1s and Si 2p XPS lines at a defect", "defect": "interstitial H", "place": "2.7 Å into the amorphous SiO₂ from interface 4, the lower (110) face of Si under SiO₂", "stack": "HfO₂/SiO₂ on Si(110)", "series": ["XPS lines: interstitial H in a stack of HfO₂/SiO₂ on Si(110), by its depth at interface 3, the second interface of SiO₂ with HfO₂"], "model": "The clean cell has 290 atoms and is 10.9 × 11.5 Å in the plane. It repeats 15 Å of Si, 5 Å of amorphous SiO₂, 10 Å of amorphous HfO₂ and 5 Å of amorphous SiO₂, with no vacuum. The cell is a periodic stack of 15 Å of Si(110), at its own r²SCAN lattice in the plane, and 10 Å of amorphous HfO₂, of about 8.9 g/cm³, with 5 Å of amorphous SiO₂ between them on each side. The channel's two faces have 20 Si–O and 4 Si–H bonds. The film has just enough oxygen to close every shell. The learned potentials NEP89 and PET-MAD melted the film and cooled it over about 160 ps, with restraints that kept the faces' chosen bonds, the layers and a small dipole, and kept it from crystallising. It was chosen from several such quenches for a clean gap and a weak field in the channel, in r²SCAN. r²SCAN made and undid 24 defects in it, to let it settle, and relaxed its atoms and its period. A real interface has many local structures, and this is only one model.", "method": "XPS binding energies by ΔSCF in VASP 6.6.1, with plane waves to 420 eV and PAW potentials, in the screened hybrid HSE06, the meta-GGA r²SCAN and the GGA PBEsol, each self-consistent. A binding energy is the total energy with one core electron taken from one atom, less the ground state's, with the atoms held. The valence electrons relax about the hole. The hole is spherical and has no spin, and the other core electrons are frozen, so there are no multiplets, spin–orbit splittings, satellites or widths. The structures were relaxed beforehand in our DFT code's HSE06. The runs have the one k-point (¼, ¼, ¼). The electron leaves the cell, and the hole's periodic images are removed by this study's own solution of Komsa and Pasquarello's model, with the layers' calculated optical permittivities. That leaves a lone hole at its nearest interface, with the thick layer on each side going on for ever, and with any layer of under 8.5 Å between them as it is. No layer has free carriers. The defect has the lowest form that a search found near its site, from starts that were built by rule or proposed by learned potentials. It's named as it was built, and its bonds show what it became. Only a few of the added and near atoms have a hole. Most near ones were picked for a bond to an added atom or for the largest change of their potential in our DFT code, so they aren't typical. Each charge has the spin that a search for lower electronic states found in our DFT code, and keeps it with the hole. Of the charges that stayed at the defect, those given are up to three that HSE06 has lowest as the Fermi level crosses the gap of Si, with the one at its top, and the neutral one of a bare O vacancy. None under −4 was tried, and those over +4 only for some impurities and added protons. The defect's own images are removed by that model too, with static permittivities, and its cell is lined up with the clean stack at the far atoms. The PAW files are H, Hf_sv_GW, O and Si_GW. VASP's warning from BRMIX comes once, as a charged cell's run starts from neutral atoms' densities, and is harmless there. Where mixing didn't settle, a run went on by direct minimisation, and any error from FEXCP is that first try's.", "known_errors": "Against measurements, this study's HSE06 values (r²SCAN's at metals) were off on average by 0.32 eV (28.4%) in 55 shifts of atoms at interfaces or defects (with the right sign in 50 of the 51 of 0.3 eV or more), 0.33 eV (12.1%) in 16 shifts between layers (with the right sign in 16 of the 16 of 0.3 eV or more) and 0.42 eV (42% of a typical shift of 1 eV) in 38 lines counted from another element's or from a metal's Fermi level. Our marks are 25% with nine right signs in ten for each of the first two groups, and 0.5 eV for the third. By those, the first misses. Without GeO₂'s values, whose miss led us to change Ge's PAW file, the first group was 0.29 eV (26.6%) off, and the first misses. 49 more measured values have no calculated one. A measured peak's assignment to a bonding is itself often inferred, and some were measured on another shell, as Ga's and Ge's 3d. Of the shifts in the first two groups, O's 12 were 0.50 eV (32.1%) off; Si's 36 were 0.20 eV (10.8%) off. As a test of the frozen core, HSE06's shifts between gas molecules were set against all-electron ΔSCF in PySCF: O 1s was, on average over 15 shifts, 0.02 eV (1%) off; Si 2p was, on average over 5 shifts, 0.26 eV (12%) too large. In r²SCAN, a cell of twice the area moved six shifts in three clean stacks by up to 0.04 eV (4% of a shift of 1 eV), and a 4 × 4 mesh of k-points by up to 0.01. A shift between two layers includes this model's interface dipole. Its error can only be judged from the band offsets, which have the functional's own error too. In our DFT code's HSE06 its barrier for holes from Si into amorphous SiO₂, as a mean over its interfaces, is 0.91 eV (20%) under the median of 4 laboratories' measurements. In our DFT code's HSE06 its barrier for holes from amorphous HfO₂ into amorphous SiO₂, as a mean over its interfaces, is 0.26 eV (25%) under the median of 2 laboratories' measurements. Over this study's defects the size checks average 0.02, 0.03 and 0.07 eV at charges 0, ±1 and ±2 (about 9, 3 and 6% of the initial-state changes), though far-reaching forms have none. At ±3 and ±4, where few have one, the correction for the defect's images averages 0.4 eV (25%). No higher charge has one, so those are the least sure. ", "notes": ["With the defect in charge −1, the stack's own bond Si12–H120 has broken.", "A hole and its periodic images can pull an empty level under the filled ones, and the lowest state then has electrons in that level, which sudden photoemission need not put there. Where that happened or was likely, or the run didn't settle, the value is instead that of the state which direct minimisation reaches from the ground state's orbitals, with no empty bands, of which VASP warns. That is so in r²SCAN and PBEsol for O139 in charge +1."], "conventions": "A shift is positive where the binding energy is higher, and counts from a layer's mean line in the clean stack: O 1s from that of the amorphous SiO₂ between interfaces 1 and 2 and Si 2p from that of the Si. A mean line is that of the layer's regular inner atoms, with their mean initial state and the mean screening of up to three of them. A shift's initial-state part is that of the core's Kohn–Sham level in the ground state, and its final-state part is the rest, which comes from how the hole is screened. Each binding energy is calculated as a difference from the same line in a gas, and put on an absolute scale by the measured O 1s at 539.9 eV in H₂O (as given in Huang, J. Chem. Theory Comput., 20, 7990, 2024) and Si 2p at 107.3 eV in SiH₄ (as given in Ozaki, arXiv:1607.05544, 2016). A shift uses no measured value. The valence edge of Si is its bulk's, at the layer's middle in the clean stack, in each functional's own bands, and a crystal's includes spin–orbit coupling. Its distance from this cell's last filled level is our DFT code's, with r²SCAN's for PBEsol. A measurement from the Fermi level is higher by that level's height over the edge. An IAO charge is an atom's charge in our DFT code's intrinsic atomic orbitals, in HSE06, without the hole. Atoms keep their numbers in the clean stack. A depth counts from the plane that divides two layers, which an interface's own atoms can lie on either side of. Interface 1 is the upper (110) face of Si under SiO₂. Interface 2 is the first interface of SiO₂ with HfO₂. Interface 3 is the second interface of SiO₂ with HfO₂. Interface 4 is the lower (110) face of Si under SiO₂. Added atoms follow the last. A change is an atom's binding energy with the defect, less its own in the clean stack. Places in Å count from the defect's centre, with z across the layers. In the model of the images the defect is three Gaussian charges of either sign, at that centre and 4 Å above and below it, which add up to its own and are fitted to the far atoms' levels. A size check is what a cell of twice the area, relaxed again, would add to a line's initial-state part, going by the potential at that atom in our DFT code's HSE06. The values don't include it.", "mean_lines_of_the_clean_stack": [{"line": "Si 2p", "layer": "Si", "inner_atoms": 48, "of_which_a_hole_counts_in_the_mean": 1, "shift_eV": "the zero", "Si 2p binding energy from the valence edge of Si, eV": {"HSE06": 99.12, "r²SCAN": 99.26, "PBEsol": 99.57}, "standard_deviation_of_their_initial_state_shifts_in_PBEsol_eV": 0.06, "slope_of_the_layer's_initial_state_shifts_along_z_in_PBEsol_eV_per_nm": 0.02, "part of the line that is screening by the other layers, in the continuum model, eV": 0.03}, {"line": "Si 2p", "layer": "amorphous SiO₂ between interfaces 1 and 2", "inner_atoms": 9, "of_which_a_hole_counts_in_the_mean": 3, "shift_eV": {"HSE06": 3.37, "r²SCAN": 3.46, "PBEsol": 3.07}, "Si 2p binding energy from the valence edge of Si, eV": {"HSE06": 102.49, "r²SCAN": 102.73, "PBEsol": 102.64}, "standard_deviation_of_their_initial_state_shifts_in_PBEsol_eV": 0.2, "slope_of_the_layer's_initial_state_shifts_along_z_in_PBEsol_eV_per_nm": 0.42, "part of the line that is screening by the other layers, in the continuum model, eV": -0.66}, {"line": "O 1s", "layer": "amorphous SiO₂ between interfaces 1 and 2", "inner_atoms": 19, "of_which_a_hole_counts_in_the_mean": 3, "shift_eV": "the zero", "O 1s binding energy from the valence edge of Si, eV": {"HSE06": 531.88, "r²SCAN": 532.19, "PBEsol": 532.32}, "standard_deviation_of_their_initial_state_shifts_in_PBEsol_eV": 0.23, "slope_of_the_layer's_initial_state_shifts_along_z_in_PBEsol_eV_per_nm": 0.42, "part of the line that is screening by the other layers, in the continuum model, eV": -0.62}, {"line": "O 1s", "layer": "amorphous HfO₂", "inner_atoms": 29, "of_which_a_hole_counts_in_the_mean": 3, "shift_eV": {"HSE06": -1.73, "r²SCAN": -1.76, "PBEsol": -1.64}, "O 1s binding energy from the valence edge of Si, eV": {"HSE06": 530.15, "r²SCAN": 530.42, "PBEsol": 530.68}, "standard_deviation_of_their_initial_state_shifts_in_PBEsol_eV": 0.32, "slope_of_the_layer's_initial_state_shifts_along_z_in_PBEsol_eV_per_nm": -0.18, "part of the line that is screening by the other layers, in the continuum model, eV": 0.01}, {"line": "Si 2p", "layer": "amorphous SiO₂ between interfaces 3 and 4", "inner_atoms": 11, "of_which_a_hole_counts_in_the_mean": 3, "shift_eV": {"HSE06": 3.28, "r²SCAN": 3.4, "PBEsol": 3.05}, "Si 2p binding energy from the valence edge of Si, eV": {"HSE06": 102.41, "r²SCAN": 102.66, "PBEsol": 102.62}, "standard_deviation_of_their_initial_state_shifts_in_PBEsol_eV": 0.23, "slope_of_the_layer's_initial_state_shifts_along_z_in_PBEsol_eV_per_nm": 0.2, "part of the line that is screening by the other layers, in the continuum model, eV": -0.57}, {"line": "O 1s", "layer": "amorphous SiO₂ between interfaces 3 and 4", "inner_atoms": 14, "of_which_a_hole_counts_in_the_mean": 3, "shift_eV": {"HSE06": -0.12, "r²SCAN": -0.11, "PBEsol": -0.07}, "O 1s binding energy from the valence edge of Si, eV": {"HSE06": 531.76, "r²SCAN": 532.08, "PBEsol": 532.25}, "standard_deviation_of_their_initial_state_shifts_in_PBEsol_eV": 0.2, "slope_of_the_layer's_initial_state_shifts_along_z_in_PBEsol_eV_per_nm": 0.2, "part of the line that is screening by the other layers, in the continuum model, eV": -0.55}], "the_same_atoms_in_the_clean_stack": [{"atom": "O139", "place": "1.3 Å into the amorphous SiO₂ from interface 3", "bonds_angstrom": {"Si214": 1.599, "Hf198": 1.948}, "bond_angles_degrees": [140], "iao_charge": -0.86, "O 1s shift, eV": {"HSE06": -1.13, "r²SCAN": -1.14, "PBEsol": -1.04}, "parts_of_PBEsol's_shift_eV": {"initial_state": -0.7, "final_state": -0.34}}, {"atom": "Si12", "place": "0.6 Å into the Si from interface 4", "bonds_angstrom": {"H120": 1.494, "Si11": 2.369, "Si21": 2.38, "Si10": 2.384}, "iao_charge": 0.01, "Si 2p shift, eV": {"HSE06": 0.14, "r²SCAN": 0.16, "PBEsol": 0.11}, "parts_of_PBEsol's_shift_eV": {"initial_state": -0.2, "final_state": 0.31}}], "with_the_defect": [{"charge": "+1", "net_spin_moment_mu_B": 0, "Fermi levels at which our DFT code's HSE06 has it lowest of the charges that stayed at the defect, in eV over the valence edge of Si where that layer comes nearest, in a gap of 1.13 eV": [0.0, 0.86], "place": "1.5 Å into the amorphous SiO₂ from interface 3", "new_bonds_angstrom": {"O139–H291": 0.97}, "atoms_with_a_hole": [{"atom": "O139", "which": "bonded to the added H", "place": "1.4 Å into the amorphous SiO₂ from interface 3", "bonds_angstrom": {"H291": 0.971, "Si214": 1.714, "Hf198": 2.175}, "bond_angles_degrees": [109, 116, 129], "iao_charge": -0.78, "O 1s shift, eV": {"HSE06": 2.7, "r²SCAN": 2.62, "PBEsol": 2.51}, "parts_of_PBEsol's_shift_eV": {"initial_state": 2.23, "final_state": 0.28}, "change_eV": {"HSE06": 3.83, "r²SCAN": 3.76, "PBEsol": 3.55}, "parts_of_PBEsol's_change_eV": {"initial_state": 2.93, "final_state": 0.62}, "size_check_eV": 0.0}, {"atom": "Si12", "which": "5.0 Å from the defect's centre", "place": "0.6 Å into the Si from interface 4", "bonds_angstrom": {"H120": 1.496, "Si11": 2.373, "Si10": 2.385, "Si21": 2.385}, "iao_charge": 0.01, "Si 2p shift, eV": {"HSE06": 0.33, "r²SCAN": 0.34, "PBEsol": 0.26}, "parts_of_PBEsol's_shift_eV": {"initial_state": -0.03, "final_state": 0.29}, "change_eV": {"HSE06": 0.19, "r²SCAN": 0.18, "PBEsol": 0.15}, "parts_of_PBEsol's_change_eV": {"initial_state": 0.16, "final_state": -0.01}, "size_check_eV": 0.0}], "near_atoms_angstrom": {"H291": [0.0, 0.0, 0.0], "O139": [-0.29, -0.92, -0.06], "Si214": [-2.0, -0.98, -0.04], "O143": [-0.87, 2.08, 0.52], "O138": [-2.41, 0.04, 1.11], "Hf198": [1.13, -2.29, -0.98], "O156": [0.93, -0.95, -2.56], "Si192": [-1.97, 1.54, 1.59], "O162": [-2.51, -0.55, -1.5], "O182": [0.01, 1.95, -2.53], "Hf249": [-0.16, 3.21, -0.97], "O261": [-2.34, -2.48, 0.36], "O180": [1.75, 2.96, -0.66], "H120": [0.93, -0.72, 3.37], "O245": [2.96, -1.93, -0.62], "O112": [-1.5, 1.4, 3.13], "O273": [0.52, -3.85, 0.12], "Si12": [1.83, -0.68, 4.57]}, "PBEsol's initial-state changes of the near atoms' lines, with no hole, eV": {"O139 1s": 2.93, "Si214 2p": 1.2, "O143 1s": 0.65, "O138 1s": 0.84, "Hf198 4f": 1.03, "O156 1s": 0.49, "Si192 2p": 0.55, "O162 1s": 0.61, "O182 1s": 0.28, "Hf249 4f": 0.38, "O261 1s": 0.82, "O180 1s": 0.31, "O245 1s": 0.79, "O112 1s": 0.37, "O273 1s": 0.63}}, {"charge": "−1", "net_spin_moment_mu_B": 0, "Fermi levels at which our DFT code's HSE06 has it lowest of the charges that stayed at the defect, in eV over the valence edge of Si where that layer comes nearest, in a gap of 1.13 eV": [0.86, 1.13], "place": "2.3 Å into the amorphous SiO₂ from interface 3", "new_bonds_angstrom": {"H120–H291": 0.75}, "broken_bonds_angstrom": {"Si12–H120": 3.12}, "atoms_with_a_hole": [{"atom": "O139", "which": "3.3 Å from the defect's centre", "place": "1.3 Å into the amorphous SiO₂ from interface 3", "bonds_angstrom": {"Si214": 1.597, "Hf198": 1.941}, "bond_angles_degrees": [142], "iao_charge": -0.85, "O 1s shift, eV": {"HSE06": -1.35, "r²SCAN": -1.35, "PBEsol": -1.22}, "parts_of_PBEsol's_shift_eV": {"initial_state": -0.86, "final_state": -0.36}, "change_eV": {"HSE06": -0.22, "r²SCAN": -0.21, "PBEsol": -0.18}, "parts_of_PBEsol's_change_eV": {"initial_state": -0.16, "final_state": -0.02}, "size_check_eV": -0.02}, {"atom": "Si12", "which": "3.8 Å from the defect's centre", "place": "0.3 Å into the Si from interface 4", "bonds_angstrom": {"Si11": 2.366, "Si21": 2.375, "Si10": 2.393}, "bond_angles_degrees": [99, 100, 107], "iao_charge": -0.36, "Si 2p shift, eV": {"HSE06": -1.42, "r²SCAN": -1.38, "PBEsol": -1.22}, "parts_of_PBEsol's_shift_eV": {"initial_state": -1.24, "final_state": 0.02}, "change_eV": {"HSE06": -1.56, "r²SCAN": -1.53, "PBEsol": -1.33}, "parts_of_PBEsol's_change_eV": {"initial_state": -1.05, "final_state": -0.28}, "size_check_eV": 0.01}], "near_atoms_angstrom": {"H291": [0.0, 0.0, 0.0], "H120": [-0.17, -0.5, 0.52], "O180": [-0.25, 2.06, -1.54], "O118": [1.9, 0.89, 2.48], "O139": [-2.32, -2.03, -1.09], "O143": [-2.98, 1.36, -0.31], "O245": [0.95, -2.88, -1.38], "O240": [1.76, 0.89, -2.78], "O147": [2.75, -2.07, 0.32], "Si151": [1.04, 2.31, -2.47], "Hf249": [-2.17, 2.28, -1.83], "Si134": [2.51, -2.5, -1.21], "Hf198": [-0.92, -3.19, -1.77], "O215": [3.01, 2.24, 0.52], "O271": [2.91, -1.23, -2.1], "Si12": [-0.39, -1.58, 3.44], "Si10": [0.94, 0.38, 3.76]}, "PBEsol's initial-state changes of the near atoms' lines, with no hole, eV": {"O180 1s": -0.06, "O118 1s": -0.48, "O139 1s": -0.16, "O143 1s": -0.13, "O245 1s": -0.16, "O240 1s": -0.05, "O147 1s": -0.22, "Si151 2p": -0.07, "Hf249 4f": -0.1, "Si134 2p": -0.14, "Hf198 4f": -0.1, "O215 1s": -0.25, "O271 1s": -0.11, "Si12 2p": -1.05, "Si10 2p": -0.53}}], "agreement_of_the_functionals_on_the_changes": {"margin": 0.1, "all methods": {"on_each_atom's_sign": {"agree": 4, "disagree": 0}, "on_each_pair's_order": {"agree": 6, "disagree": 0}}, "r²SCAN against HSE06": {"on_each_atom's_sign": {"agree": 4, "disagree": 0}, "on_each_pair's_order": {"agree": 6, "disagree": 0}, "mean_difference": -0.01, "mean_absolute_difference_as_percent_of_the_mean_size": 2.1, "mean_absolute_difference_in_changes_between_atoms_as_percent_of_their_mean_size": 1.9}, "PBEsol against HSE06": {"on_each_atom's_sign": {"agree": 4, "disagree": 0}, "on_each_pair's_order": {"agree": 6, "disagree": 0}, "mean_difference": -0.0125, "mean_absolute_difference_as_percent_of_the_mean_size": 10.2, "mean_absolute_difference_in_changes_between_atoms_as_percent_of_their_mean_size": 9.7}}, "median minutes for one hole on 32 CPUs, with each functional starting from the last one's orbitals": {"PBEsol": 11.1, "r²SCAN": 10.6, "HSE06": 55.7}, "run_times": ["single points of the ground state in VASP, in PBEsol, then r²SCAN, then HSE06, 3 runs (290 to 291 atoms): 5,281 to 6,503 s each on 32 vCPUs (AMD EPYC).", "single points with a core hole in VASP, in PBEsol, then r²SCAN, then HSE06, 22 runs (290 to 291 atoms): 3,832 to 9,476 s each on 32 vCPUs (AMD EPYC, Intel Xeon).", "single points with a core hole and no empty bands in VASP, from PBEsol's ground state, in PBEsol, then r²SCAN, 2 runs (291 atoms): 1,161 to 1,701 s each on 32 vCPUs (AMD EPYC)."]}